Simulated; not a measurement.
{"material": "ZrO2 with Ge on 6.25% of the cation sites and Ce on 6.25% of the cation sites, stress-free", "series": ["Fluorite oxides with 2 Ge on cation sites and 2 Ce on cation sites, in a cell of 32 formula units, stress-free: the host changes", "ZrO2 with n Ge on cation sites and n Ce on cation sites, in a cell of 32 formula units, stress-free: the number n changes", "ZrO2 with 2 Ge on cation sites and 2 X on cation sites, in a cell of 32 formula units, stress-free: the element X changes"], "method": "Plane-wave PAW DFT in our DFT code, with static nuclei, in a neutral periodic cell of 32 formula units, Zr28Ge2Ce2O64. Structures were searched with the learned potential PET-MAD, which also proposed the steps, and relaxed on r²SCAN+rVV10's forces at the k-point (¼, ¼, ¼). Values in r²SCAN, PBEsol and LDA are each relaxed again in that functional, on its own lattice, and HSE06's are single points on the r²SCAN+rVV10 structures. Energies, gaps and charges are taken on four k-points that include Γ, after a search for lower electronic states, which also tries spin in the main method, and in the others if the gap is narrow. A gap is between the last filled and the first empty level there, a defect's included. The smooth cutoff is centred at 570 eV, or 510 eV in HSE06. The cell's edges are free and its angles held. The polar phase's long axis is a, its polar and spacer layers alternate along b, and its polar axis is c. Space groups are those of the pure oxides. The starting state was tested for a plateau by relaxing its atoms further, towards 0.001 eV/Å, and then its cell if they moved, and any fall of over 0.5 meV per formula unit was kept. The reversed states and any minimum on a route weren't tested so. The cations are in one fixed quasi-random arrangement. Coordinations are Hoppe's effective ones, with their weighted bond lengths. The dopants' and vacancies' sites aren't searched again in the reversed state, so it can differ in energy. Uniform reversal is a climbing elastic band on which the rows of anions along c are held in step, as is the ions' net shift along a and b. The atoms are otherwise free. A barrier is its top over the starting state. That top wasn't tested for a second unstable direction, so a lower way may lie beside it. The polarisation is half the charge that a reversal moves along c, by Berry phases. Those phases, and the images' and the reversed state's energies, are at (¼, ¼, ¼). The steepest slope is the field along c at which the band's own path would run downhill throughout. Nothing is relaxed in a field, so it only estimates the intrinsic coercive field. Real films switch by nuclei and moving walls, at lower fields.", "known_errors": ["The checks against measurements give mean differences, for r²SCAN+rVV10 unless another method is named. Our marks were set beforehand. A value's is in brackets, and changes between compositions or stresses have to be within 50% of their size, with 80% going the right way.", "The polarisation by the tetragonal route, against spontaneous ones inferred from Y-doped HfO2 films: 12% off on 3 values (mark 20%). This met our marks.", "That polarisation, against √3 times the remanent one of (111) HfO2 films with Ce, Y or Zr: 2.1 times as large on 5 values (mark 20%); the changes are 46% off; 2 of 2 go the right way. This missed our marks. A remanent value counts only the part of a film that is polar and switches.", "The steepest slope of a uniform reversal's energy against its polarisation, on the route where it's least, against the coercive fields along c of (111) HfO2 films with Ce, Y or Zr: 7.7 times as large on 5 values (mark 50%). This missed our marks. Films switch by nuclei and moving walls.", "Barriers have no measured values. Other dopants weren't checked, nor the effects of vacancies or strain.", "VASP's r²SCAN+rVV10 differs by 4% on 22 barriers (of 74 meV per formula unit on average).", "In undoped crystals, on 24 barriers (of 106 meV per formula unit on average), the differences from the RPA are 5% for r²SCAN+rVV10, 7% for r²SCAN, 5% for PBEsol, 9% for LDA and 12% for HSE06.", "The free path is searched twice, the second time harder, and the lower sound one is kept. ", "Our DFT code warns that the Berry phases' mesh is coarse, but 2×2×4 k-points changed 15 polarisations by 0.3% at most.", "Another quasi-random arrangement of the dopants changed 48 uniform barriers by 11% on average, and 37 meV per formula unit at most."], "doubts": ["Some of these results are doubtful; see the notes after them."], "starting_state": {"r²SCAN+rVV10": {"a_b_c_A": [5.307, 5.08, 5.093], "volume_per_cation_site_A3": 34.33, "by_element": {"Ge": {"coordination": 5.2, "bond_A": 1.91, "bader_charge_e": 2.5}, "Zr": {"coordination": 6.4, "bond_A": 2.134, "bader_charge_e": 2.69}, "Ce": {"coordination": 6.6, "bond_A": 2.256, "bader_charge_e": 2.42}, "O": {"coordination": 3.1, "bond_A": 2.119, "bader_charge_e": -1.33}}, "mean_anion_shifts_from_fluorite_A": {"tetragonal_along_a": 0.375, "polar_along_c": 0.215, "antipolar_along_c": 0.233}}, "gap_eV": {"r²SCAN+rVV10": 2.38, "HSE06": 3.99}}, "uniform_reversal": {"by the tetragonal structure": {"motion": "The threefold oxygens go back through their fluorite sites, and the same layers end polar.", "no_band_to_a_reversed_state": "In r²SCAN+rVV10 the reversed state relaxed to a structure nearer to the tetragonal phase. It ended 0.22 Å rms from the pure tetragonal phase, with 0 atoms over 0.7 Å from its sites, and 17% of the way to the polar phase.", "barrier_to_the_tetragonal_phase_meV_per_formula_unit": {"r²SCAN+rVV10": 2.3, "HSE06": 1.6}, "r²SCAN+rVV10": {"tetragonal_minimum": "yes", "anions'_mean_travel_against_the_cations_A": 0.215, "effective_charge_of_an_anion_over_that_travel_e": -1.95, "images": {"charge_switched_uC_per_cm2": [0.0, 6.8, 12.0, 18.7, 26.5, 34.7, 39.2], "energy_meV_per_formula_unit": [0.0, 2.3, -0.4, -12.7, -32.7, -51.3, -57.3], "largest_force_left_eV_per_A": 0.04}}, "top": {"r²SCAN+rVV10": {"a_b_c_A": [5.298, 5.092, 5.095], "volume_per_cation_site_A3": 34.36, "by_element": {"Ge": {"coordination": 4.5, "bond_A": 1.864, "bader_charge_e": 2.49}, "Zr": {"coordination": 6.3, "bond_A": 2.131, "bader_charge_e": 2.69}, "Ce": {"coordination": 6.6, "bond_A": 2.261, "bader_charge_e": 2.42}, "O": {"coordination": 3.0, "bond_A": 2.109, "bader_charge_e": -1.33}}, "mean_anion_shifts_from_fluorite_A": {"tetragonal_along_a": 0.356, "polar_along_c": 0.174, "antipolar_along_c": 0.173}}, "gap_eV": {"r²SCAN+rVV10": 2.37, "HSE06": 3.96}}}, "with the layers changing roles": {"motion": "The spacer layers turn polar as the polar ones turn into spacers. Halfway is the Pbcn structure, or the tetragonal one where the antipolar shift vanishes.", "no_band_to_a_reversed_state": "In r²SCAN+rVV10 the reversed state relaxed to a structure nearer to the tetragonal phase. It ended 0.22 Å rms from the pure tetragonal phase, with 0 atoms over 0.7 Å from its sites, and 17% of the way to the polar phase."}, "across the cation planes": {"motion": "The threefold oxygens go on through a plane of cations, by the Pbcm structure. That moves charge the opposite way to the other two routes.", "no_band_to_a_reversed_state": "In r²SCAN+rVV10 the reversed state relaxed to a structure nearer to the tetragonal phase. It ended 0.22 Å rms from the pure tetragonal phase, with 0 atoms over 0.7 Å from its sites, and 16% of the way to the polar phase."}}, "notes_on_the_results": {"doubts": ["In r²SCAN, the polar phase relaxed to a structure nearer to the tetragonal phase. It ended 0.22 Å rms from the pure tetragonal phase, with 0 atoms over 0.7 Å from its sites, and 17% of the way to the monoclinic phase."]}, "run_times": ["tighter r²SCAN+rVV10 relaxations of the phases in our DFT code, 10 runs (96 atoms): 46 to 82 s each on 8 vCPUs (AMD EPYC 9755).", "one route's r²SCAN+rVV10 relaxations and elastic bands in our DFT code, with starts and steps from PET-MAD, 3 runs (96 atoms): 316 to 859 s each on 8 vCPUs (AMD EPYC 9755).", "r²SCAN+rVV10 single points in our DFT code, with a search for lower electronic states and Bader charges (96 atoms): 1,206 s on 8 vCPUs (AMD EPYC 9755).", "the phases, bands and saddle relaxed again in r²SCAN, in our DFT code, with steps from PET-MAD (96 atoms): 370 s on 8 vCPUs (AMD EPYC 9755).", "tighter r²SCAN relaxations of the phases in our DFT code (96 atoms): 106 s on 8 vCPUs (AMD EPYC 9755).", "r²SCAN single points in our DFT code, with a search for lower electronic states (96 atoms): 209 s on 8 vCPUs (AMD EPYC 9755).", "the phases, bands and saddle relaxed again in PBEsol, in our DFT code, with steps from PET-MAD (96 atoms): 113 s on 8 vCPUs (AMD EPYC 9755).", "tighter PBEsol relaxations of the phases in our DFT code (96 atoms): 117 s on 8 vCPUs (AMD EPYC 9755).", "PBEsol single points in our DFT code, with a search for lower electronic states (96 atoms): 181 s on 8 vCPUs (AMD EPYC 9755).", "the phases, bands and saddle relaxed again in LDA, in our DFT code, with steps from PET-MAD (96 atoms): 124 s on 8 vCPUs (AMD EPYC 9755).", "tighter LDA relaxations of the phases in our DFT code (96 atoms): 151 s on 8 vCPUs (AMD EPYC 9755).", "LDA single points in our DFT code, with a search for lower electronic states (96 atoms): 158 s on 8 vCPUs (AMD EPYC 9755).", "HSE06 single points in our DFT code, with a search for lower electronic states (96 atoms): 44 s on one H100.", "r²SCAN+rVV10 single points in our DFT code, with a search for lower electronic states and Berry phases (96 atoms): 608 s on 8 vCPUs (AMD EPYC 9755).", "r²SCAN+rVV10 single points in our DFT code, with a search for lower electronic states (96 atoms): 234 s on 8 vCPUs (AMD EPYC 9755)."]}